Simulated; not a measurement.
{"title": "A matched pair for the selective deposition of HfO₂: HfCl₄, with SiMe₂(NMe₂)₂ as the inhibitor, on W(110) and on SiO₂", "precursor": "HfCl₄ [hafnium tetrachloride]", "inhibitor": "SiMe₂(NMe₂)₂ [bis(dimethylamino)dimethylsilane]", "co-reactant": "H₂O [water]", "series": ["Selective deposition: HfCl₄ [hafnium tetrachloride], after SiMe₂(NMe₂)₂ [bis(dimethylamino)dimethylsilane], on two surfaces. The first is each member in turn, and the second is amorphous SiO₂ with 4.1 OH per nm²", "Selective deposition: each precursor, after SiMe₂(NMe₂)₂ [bis(dimethylamino)dimethylsilane], on two surfaces. The first is bare W(110), and the second is amorphous SiO₂ with 4.1 OH per nm²", "Selective deposition: HfCl₄ [hafnium tetrachloride], after each inhibitor, on two surfaces. The first is bare W(110), and the second is amorphous SiO₂ with 4.1 OH per nm²"], "method": "Plane-wave PAW DFT, on periodic slabs. Learned potentials quenched any glass and proposed the poses and paths, and r²SCAN+rVV10 refined the lowest, so it gives the structures, bond lengths and charges. The other functionals' energies are single points on those structures, with hybrids only where the slab has a gap. A lower pose or path may exist, and only a few sorts of first reaction were searched. On a layer those were up to three sorts at what is left of the surface, and one attack on the inhibitor.", "known_errors": "Such calculations failed our test of whether they predict a measured selectivity. A kinetic rule, which we fixed beforehand, turned their energies into a call of growth on one surface, on the other, or with no selectivity. It was right for 22 of 50 published cases (44%), where always saying “no selectivity” is right for 25. Of the 25 selective cases it got 6 and had 3 backwards, and it called 9 of the other 25 selective. Where all the functionals agreed it was right for 19 of 38. On 24 further cases it got 11, as does that same guess. This tests the slabs, the energies and that rule together, and says nothing of any one energy's accuracy. The simpler comparisons of rates that are given here weren't tested themselves, and neither they nor the methods' agreement should be read as a forecast of whether or where a film grows. Each surface is one small, ideal patch, which is taken to stay as it is. A rate is that of the most reactive site that was found, however scarce, so a face with few such sites can seem as reactive as one with many. Steps, grain boundaries, dirt, later reactions, the precursor's decomposition in the gas and the growth of nuclei are left out, so a ratio of first steps' rates isn't a film's selectivity. This method's transition states missed our check against measurements: r²SCAN+rVV10 put 18 of 19, mostly of small molecules on silicon and metals, lower against the gas than experiments do, and was off by 0.38 eV on average (76% of their mean size, or 3.7 decades in a rate at 250 °C), and rev-vdW-DF2 by 0.30 eV (59%). A second check judged r²SCAN+rVV10's mean errors by pass marks that we fixed beforehand. Its measurements are mostly of small molecules, and its desorptions mostly of weakly bound ones, near 200 K. The 55 free-energy barriers to desorption from metals were 22% off, mostly too high, which passes, but is no better than guessing one value for all (rev-vdW-DF2 was 30% off, mostly too low, and misses). Without Au and Ag r²SCAN+rVV10's error is 32%, which would miss. The 31 on bare oxides and graphite were 18% off, which passes (rev-vdW-DF2 was 29% off, and misses). The 20 prefactors of desorption were 1.5 decades off, mostly too high, which only just passes, but is no better than guessing one value for all. The 16 free-energy barriers to a first reaction on metals were 26% off, mostly too low, which misses (rev-vdW-DF2 was 26% off, mostly too low, and misses). The 14 free-energy barriers to a layer's decomposition on metals were 51% off, mostly too high, which misses, and is no better than guessing one value for all (rev-vdW-DF2 was 50% off, and misses). The worst was four times too high, in a perfect layer that left its fragments no free site, and 3 more layers gave no value. The 10 chances that a precursor reacts at a collision were 4.2 decades off, too high in 8, which misses, and is no better than guessing one value for all (rev-vdW-DF2 was 4.0 decades off, too high in 8, and misses). About half of those references are our estimates from the dose that saturates a face, whereas the calculation is for its best site. The 12 chances that H₂ or CH₄ reacts at a collision with a metal were 1.6 decades off, too high in 12, which passes (rev-vdW-DF2 was 1.0 decades off, too high in 10, and passes). The 43 full layers' densities were 27% off, which misses. On metals the outcome was right for 42 of 43 molecules that react on heating, and 18 of 27 that leave whole, which misses. Another 5 of its slowest cases hadn't ended. No rate was checked for a precursor of Mo, Ru or Hf, on a native oxide, or for any precursor on a layer. The SiO₂ slab isn't in its lowest form. The values here count from the slab as it was prepared, unless they say otherwise.", "definitions": "Energies are electronic ones, in eV, with no zero-point term. A binding energy, a top and a reaction energy count from the surface and the molecule apart, and are negative where they lie lower. A reaction's top is its highest saddle, or what stands in for one, and its products may lie higher still. Its barrier is that top above the whole molecule's bound state, as it's given. No barrier was searched between that state and the gas or a path's start, so the desorption barrier is taken as the binding's size. A reaction's values are those of the site where its path was followed, and its product may lie lower at another. A table of the fastest reaction's rates takes each method's own fastest at each temperature. But on a layer each reaction's way in from the gas was followed too, and gives the top where it's the harder step. A layer's loss counts from the intact layer, with any co-reactant apart. It's that of one of the better-held molecules, so a weaker one may go sooner, and the last ones later. A method that has no value for it is given r²SCAN+rVV10's in the fates. Those and the uptakes are a freshly dosed layer's, before any co-reactant. A star marks what is bound to the surface, and ·H a molecule or ligand that has taken up a hydrogen.", "rates": {"about": "Rates are by transition-state theory, from each named method's energies on r²SCAN+rVV10's structures, with a value for each temperature. The spread is the range of the methods' logarithms. rev-vdW-DF2 and optB88-vdW are close kin, so their agreement shows little. Gases are ideal, with their translation, rigid rotation, symmetry number and spin. Calculated vibrations are r²SCAN+rVV10's harmonic ones, of the whole molecule and of the surface's light atoms that it engages. A small imaginary one counts as real, and any under 50 cm⁻¹ is raised to that. Vibrations from the clean face are r²SCAN+rVV10's harmonic ones for the same sort of state without the inhibitor, so they leave out any entropy that crowding takes. Estimated vibrations come from a rule of ours, which turns a gas's rigid motions into soft vibrations and is fitted to calculated ones, so their prefactors are only typical ones. On 919 calculated states, most of them outside that fit, it misses the free energy's thermal part by 12% on average (about 13-fold in a rate at 280 °C), and by far more with bulky ligands, so it's shifted to match a like calculated state where there is one. Every site is taken to cover 0.2 nm², to match the calculated one, to ignore its neighbours and to trap each molecule that strikes it while it's empty. Desorption follows from that by detailed balance. “At once” marks a constant over kT/h, about 10¹³ s⁻¹, where this theory fails and no spread is given. A reaction's rate is how fast an unreacted site is converted for good, if that were its only reaction. A product can fall back until its by-product leaves, or until a further step uses it up, which is assumed to take a second. Only the time that a site spends unreacted is counted, so a rate can exceed that step's. A reaction with no barrier, whose product lies below the bound molecule, is taken straight from the gas, with no wait as that molecule, so its rate is an upper limit. A layer's group that leaves as a molecule counts as lost only once it's in the gas. An H atom that splits off an arriving molecule on a metal is assumed not to return. The rate includes the wait for a molecule, so it can't exceed the collisions, and methods that all reach that limit may still differ on the barrier. Tunnelling, other conformers and a weakly bound molecule's free gliding are left out, so the spread isn't the whole error. These are single steps on an ideal face, and not rates of growth.", "celsius": [150, 250, 350], "pressures_Pa": {"precursor": 10, "inhibitor": 100, "co-reactant": 100}}, "surfaces": {"W(110)": {"is": "bare W(110)", "work_function_eV": {"r²SCAN+rVV10": 4.99}}, "SiO₂": {"is": "amorphous SiO₂ with 4.1 OH per nm²", "note": "This is one patch of 1.5 nm² of one glass, whose sites differ from each other and from other patches'. It has strained small rings, and hollows about 5 Å deep.", "slab's_band_edges_from_the_vacuum_eV": {"r²SCAN+rVV10": {"highest_filled": -8.15, "lowest_empty": -1.93}, "HSE06-D3(BJ)": {"highest_filled": -9.09, "lowest_empty": -1.75}}}}, "precursor_on_the_clean_surfaces": {"W(110)": {"cell": "1.13 nm², 64 atoms before the gas, 3×3 k-points and 510 eV", "whole_molecule": {"held_by": "4 bonds between its Hf and the face's W and 3 bonds between its Cl and the face's W", "shortest_distances_Å": {"its Hf to the face's W": 2.76, "its Cl to the face's W": 2.51}, "its_most_stretched_bond": "Hf–Cl, by 10%", "bader_charge_of_the_bound_molecule_e": -0.65, "binding_energy_eV": {"r²SCAN+rVV10": -3.09, "rev-vdW-DF2": -2.74, "optB88-vdW": -2.7, "spread": "0.39 eV (13%)"}, "vibrations": "calculated", "desorption": {"log10_prefactor_per_second_at_250_C": 17.4, "log10_rate_constant_per_second": {"r²SCAN+rVV10": [-18.1, -11.3, -6.7], "rev-vdW-DF2": [-14.0, -8.0, -3.9], "optB88-vdW": [-13.5, -7.6, -3.6], "spread": [4.6, 3.7, 3.1]}}}, "fastest_reaction_by_r²SCAN+rVV10_at_250_C": {"equation": "HfCl₄ → HfCl₃* + Cl*", "doubts": ["Some of these results are doubtful; see the notes after them."], "sort": "scission of its Hf–Cl bond", "lengths_at_its_top_Å": {"Hf–Cl, parting": 3.27}, "bader_charge_of_the_gas's_atoms_at_its_end_e": -1.16, "reaction_energy_eV": {"rev-vdW-DF2": -2.66, "optB88-vdW": -2.48}, "vibrations": "calculated", "log10_prefactor_per_second_at_250_C": 12.2, "notes_on_the_results": {"doubts": ["By r²SCAN+rVV10 at 250 °C its product mostly falls back, so its rate rests on the assumed further step, and would be higher if that is quicker, as when its parts move apart on the metal or one of them desorbs."]}}}, "SiO₂": {"cell": "1.45 nm², 101 atoms before the gas, 1×1 k-points and 540 eV", "whole_molecule": {"held_by": "2 bonds between its Hf and the face's O and 2 hydrogen bonds between its Cl and the face's H", "shortest_distances_Å": {"its Hf to the face's O": 2.32, "its Cl to the face's H": 2.36}, "its_most_stretched_bond": "Hf–Cl, by 6%", "bader_charge_of_the_bound_molecule_e": -0.04, "binding_energy_eV": {"r²SCAN+rVV10": -1.32, "rev-vdW-DF2": -1.03, "optB88-vdW": -1.28, "HSE06-D3(BJ)": -1.36, "ωB97M-V": -1.44, "spread": "0.41 eV (31%)"}, "vibrations": "calculated", "desorption": {"log10_prefactor_per_second_at_250_C": 17.4, "log10_rate_constant_per_second": {"r²SCAN+rVV10": [3.0, 5.7, 7.6], "rev-vdW-DF2": [6.4, 8.5, 9.9], "optB88-vdW": [3.5, 6.2, 8.0], "HSE06-D3(BJ)": [2.5, 5.4, 7.3], "ωB97M-V": [1.6, 4.6, 6.7], "spread": [4.8, 3.9, 3.2]}}}, "fastest_reaction_by_r²SCAN+rVV10_at_250_C": {"equation": "O–H* + HfCl₄ → O–HfCl₃* + HCl", "sort": "exchange of its Cl with the face's O–H", "lengths_at_its_top_Å": {"O–H, parting": 1.39, "H–Cl, forming": 1.43, "Hf–O, forming": 2.1}, "reaction_energy_with_the_by_product_in_the_gas_eV": {"r²SCAN+rVV10": -0.56, "rev-vdW-DF2": -0.43, "optB88-vdW": -0.59, "HSE06-D3(BJ)": -0.66, "ωB97M-V": -0.67, "spread": "0.24 eV (43%)"}, "desorption_barrier_of_the_by_product_eV": {"r²SCAN+rVV10": 0.5, "rev-vdW-DF2": 0.4, "optB88-vdW": 0.49, "HSE06-D3(BJ)": 0.43, "ωB97M-V": 0.49, "spread": "0.10 eV (20%)"}, "vibrations": "calculated", "log10_prefactor_per_second_at_250_C": 12.5}}}, "inhibitor_on_the_clean_surfaces": {"W(110)": {"cell": "1.13 nm², 64 atoms before the gas, 3×3 k-points and 510 eV", "whole_molecule": {"held_by": "2 bonds between its N and the face's W", "shortest_distances_Å": {"its N to the face's W": 2.38}, "its_most_stretched_bond": "Si–N, by 5%", "bader_charge_of_the_bound_molecule_e": -0.11, "binding_energy_eV": {"r²SCAN+rVV10": -1.95, "rev-vdW-DF2": -1.6, "optB88-vdW": -1.61, "spread": "0.35 eV (18%)"}, "vibrations": "calculated", "desorption": {"log10_prefactor_per_second_at_250_C": 20.9, "log10_rate_constant_per_second": {"r²SCAN+rVV10": [-1.4, 2.9, 5.7], "rev-vdW-DF2": [2.7, 6.2, 8.5], "optB88-vdW": [2.5, 6.1, 8.4], "spread": [4.1, 3.3, 2.8]}}}, "fastest_reaction_by_r²SCAN+rVV10_at_250_C": {"equation": "SiMe₂(NMe₂)₂ → C₆H₁₇N₂Si* + H*, by C–H scission", "sort": "scission of one of its C–H bonds", "lengths_at_its_top_Å": {"C–H, parting": 1.41}, "bader_charge_of_the_gas's_atoms_at_its_end_e": -0.96, "vibrations": "calculated and estimated", "log10_prefactor_per_second_at_250_C": 12.4}, "other_reactions": [{"equation": "SiMe₂(NMe₂)₂ → SiMe₂(NMe₂)* + NMe₂*", "doubts": ["Some of these results are doubtful; see the notes after them."], "notes_on_the_results": {"doubts": ["On its path the molecule comes near its periodic image, so the values include that contact.", "Its reaction energy is that of a lower form of the product, to which no way was calculated."]}}]}, "SiO₂": {"cell": "1.45 nm², 101 atoms before the gas, 1×1 k-points and 540 eV", "whole_molecule": {"held_by": "2 hydrogen bonds between its N and the face's H", "shortest_distances_Å": {"its N to the face's H": 1.6}, "bader_charge_of_the_bound_molecule_e": 0.17, "binding_energy_eV": {"r²SCAN+rVV10": -1.3, "rev-vdW-DF2": -1.23, "optB88-vdW": -1.45, "HSE06-D3(BJ)": -1.28, "ωB97M-V": -1.21, "spread": "0.24 eV (18%)"}, "vibrations": "calculated", "desorption": {"log10_prefactor_per_second_at_250_C": 20.2, "log10_rate_constant_per_second": {"r²SCAN+rVV10": [5.7, 8.5, 10.3], "rev-vdW-DF2": [6.5, 9.1, 10.9], "optB88-vdW": [3.9, 7.0, 9.1], "HSE06-D3(BJ)": [5.9, 8.6, 10.4], "ωB97M-V": [6.7, 9.3, 11.0], "spread": [2.8, 2.3, 1.9]}}}, "fastest_reaction_by_r²SCAN+rVV10_at_250_C": {"equation": "O–H* + SiMe₂(NMe₂)₂ → O–SiMe₂(NMe₂)* + HNMe₂", "sort": "exchange of its NMe₂ with the face's O–H", "lengths_at_its_top_Å": {"O–H, parting": 1.95, "H–N, forming": 1.02, "Si–O, forming": 2.2}, "desorption_barrier_of_the_by_product_eV": {"r²SCAN+rVV10": 0.41, "rev-vdW-DF2": 0.37, "optB88-vdW": 0.54, "HSE06-D3(BJ)": 0.41, "ωB97M-V": 0.45, "spread": "0.17 eV (41%)"}, "vibrations": "calculated", "log10_prefactor_per_second_at_250_C": 11.3}}}, "inhibitor_layers": {"W(110)": {"form": "a layer of SiC₄H₁₂N and C₂H₆N from SiMe₂(NMe₂)₂, held by Si–W and N–W bonds (SiMe₂(NMe₂)₂ → SiC₄H₁₂N* + C₂H₆N*)", "molecules_in_the_cell": 2, "molecules_per_nm2": 1.3, "height_Å": 4.6, "bonds_to_the_face_of_its_largest_fragment": {"Si–W": {"for_each_molecule": 2.0, "mean_Å": 2.73}, "N–W": {"for_each_molecule": 1.0, "mean_Å": 2.28}}, "share_of_the_face_hidden_from_above": 0.83, "widest_opening_from_above_Å": 2.0, "widest_opening_with_one_missing_Å": 6.2, "energy_of_adding_the_first_eV": {"r²SCAN+rVV10": -3.34, "rev-vdW-DF2": -3.0, "optB88-vdW": -2.93, "spread": "0.41 eV (12%)"}, "loss_by_heat": {"equation": "C₄H₁₂NSi* → CH₃* + C₃H₉NSi*", "doubts": ["Only the scission of one of each molecule's Si–C bonds was searched. Its other bonds may part far sooner.", "Some of these results are doubtful; see the notes after them."], "reaction_energy_eV": {"r²SCAN+rVV10": 0.48, "rev-vdW-DF2": 0.46, "optB88-vdW": 0.49, "spread": "0.03 eV (6%)"}, "vibrations": "calculated and estimated", "log10_rate_of_crossing_its_top_per_molecule_per_second": {"r²SCAN+rVV10": [4.2, 5.9, 7.0], "rev-vdW-DF2": [4.4, 6.0, 7.1], "optB88-vdW": [4.0, 5.7, 6.9], "spread": [0.4, 0.3, 0.2]}, "notes_on_the_results": {"doubts": ["By r²SCAN+rVV10 at 250 °C its product mostly falls back, so its rate of crossing is an upper limit on its decomposing by this path.", "In C₄H₁₂NSi* → CH₃* + C₃H₉NSi* nothing was followed to the gas. Its products lie where the path ended, which may be far above their lowest places. So the molecule may decompose nearly as fast as it crosses that top."]}}, "loss_by_H₂O": {"equation": "C₄H₁₂NSi* + H₂O → C₄H₁₃NOSi + H*", "doubts": ["Some of these results are doubtful; see the notes after them."], "reaction_energy_with_the_by_product_in_the_gas_eV": {"r²SCAN+rVV10": 0.48, "rev-vdW-DF2": 0.45, "optB88-vdW": 0.45, "spread": "0.03 eV (6%)"}, "vibrations": "calculated", "log10_rate_per_molecule_per_second": {"r²SCAN+rVV10": [-5.7, -0.9, 2.3], "rev-vdW-DF2": [-2.1, 1.9, 2.4], "optB88-vdW": [-2.4, 1.7, 2.1], "spread": [3.6, 2.8, 0.3]}, "notes_on_the_results": {"doubts": ["Its path passes through a minimum at -1.71 eV in r²SCAN+rVV10, and its rate includes the wait there, with another state's vibrations standing in for that minimum's.", "The layer is crowded, in that its weakest molecule gains 0.4 eV less than a lone one in r²SCAN+rVV10. Any one molecule's loss can relieve that, so a fast loss may only thin the layer."]}}}, "SiO₂": {"form": "a layer of SiC₄H₁₂N from SiMe₂(NMe₂)₂, held by Si–O bonds, in place of some of the face's H (SiMe₂(NMe₂)₂ + H* → SiC₄H₁₂N* + C₂H₇N)", "molecules_in_the_cell": 3, "molecules_per_nm2": 2.1, "height_Å": 3.8, "bonds_to_the_face": {"Si–O": {"for_each_molecule": 1.0, "mean_Å": 1.68}}, "share_of_the_face_hidden_from_above": 0.74, "widest_opening_from_above_Å": 4.0, "widest_opening_with_one_missing_Å": 6.1, "face's_protons_left_in_the_cell": {"O–H": 3}, "energy_of_adding_the_first_eV": {"r²SCAN+rVV10": -1.47, "rev-vdW-DF2": -1.4, "optB88-vdW": -1.56, "HSE06-D3(BJ)": -1.49, "ωB97M-V": -1.41, "spread": "0.16 eV (11%)"}, "loss_by_heat": {"equation": "C₄H₁₂NOSi* + H* → C₄H₁₃NOSi", "doubts": ["Some of these results are doubtful; see the notes after them."], "reaction_energy_with_the_by_product_in_the_gas_eV": {"r²SCAN+rVV10": 2.52, "rev-vdW-DF2": 2.26, "optB88-vdW": 2.59, "HSE06-D3(BJ)": 2.54, "ωB97M-V": 2.56, "spread": "0.33 eV (13%)"}, "vibrations": "calculated", "log10_rate_per_molecule_per_second": {"r²SCAN+rVV10": [-11.2, -6.6, -3.4], "rev-vdW-DF2": [-9.2, -4.9, -2.0], "optB88-vdW": [-10.5, -5.7, -2.6], "HSE06-D3(BJ)": [-10.9, -6.3, -3.2], "ωB97M-V": [-10.9, -6.3, -3.2], "spread": [2.0, 1.7, 1.4]}, "notes_on_the_results": {"doubts": ["Another proposed path, which might be lower, came to nothing in DFT.", "A path with a saddle 0.22 eV lower was passed over, for its poorer product or its other stages.", "The layer is crowded, in that its weakest molecule gains 0.5 eV less than a lone one in r²SCAN+rVV10. Any one molecule's loss can relieve that, so a fast loss may only thin the layer."]}}, "loss_by_H₂O": {"equation": "C₄H₁₂NSi* + H₂O → C₄H₁₃NOSi + H*", "doubts": ["Some of these results are doubtful; see the notes after them."], "reaction_energy_with_the_by_product_in_the_gas_eV": {"r²SCAN+rVV10": 0.35, "rev-vdW-DF2": 0.25, "optB88-vdW": 0.52, "HSE06-D3(BJ)": 0.47, "ωB97M-V": 0.52, "spread": "0.27 eV (77%)"}, "vibrations": "calculated", "log10_rate_per_molecule_per_second": {"r²SCAN+rVV10": [-10.5, -8.3, -6.8], "rev-vdW-DF2": [-10.3, -8.2, -6.7], "optB88-vdW": [-10.3, -8.2, -6.7], "HSE06-D3(BJ)": [-11.8, -9.4, -7.7], "ωB97M-V": [-11.7, -9.3, -7.7], "spread": [1.5, 1.2, 1.0]}, "notes_on_the_results": {"doubts": ["The layer is crowded, in that its weakest molecule gains 0.5 eV less than a lone one in r²SCAN+rVV10. Any one molecule's loss can relieve that, so a fast loss may only thin the layer."]}}}}, "precursor_on_a_full_layer": {"W(110)": {"note": "These take the layer as given, though r²SCAN+rVV10 doesn't show it to stay at 150 or 250 or 350 °C.", "cell": "1.48 nm², with 138 atoms in the slab and its layer, 2×2 k-points and a cutoff of 510 eV", "doubts": ["Some of these results are doubtful; see the notes after them."], "whole_molecule": {"held_by": "no bond or hydrogen bond, going by distances", "shortest_distances_Å": {"its Hf to an inhibitor's H": 2.96}, "height_of_its_Hf_above_the_undisturbed_layer's_highest_heavy_atom_Å": 2.7, "bader_charge_of_the_bound_molecule_e": -0.02, "binding_energy_eV": {"r²SCAN+rVV10": -0.44, "rev-vdW-DF2": -0.36, "optB88-vdW": -0.52, "spread": "0.16 eV (36%)"}, "vibrations": "estimated", "desorption": {"log10_rate_constant_per_second": {"r²SCAN+rVV10": [12.5, "at once", "at once"], "rev-vdW-DF2": ["at once", "at once", "at once"], "optB88-vdW": [11.6, 12.5, "at once"]}}}, "other_reactions": [{"equation": "[C₂H₆N]* + HfCl₄ → Cl* + [C₂H₆N]HfCl₃, where the inhibitor's group is in square brackets", "doubts": ["Some of these results are doubtful; see the notes after them."], "r²SCAN+rVV10": {"reaction_energy_with_the_by_product_in_the_gas_eV": -0.05}, "notes_on_the_results": {"doubts": ["The surface without what leaves was built afresh from the undisturbed layer, which gave a lower form than the search's own. No path to that form was searched."]}}], "notes_on_the_results": {"doubts": ["The whole precursor also has a lower state between the inhibitors. In r²SCAN+rVV10 it lies at -1.15 eV from the gas, and a held structure on that way in at -0.29. The rates don't wait in it, and so may be too high where it's cool."]}}, "SiO₂": {"cell": "1.45 nm², with 152 atoms in the slab and its layer, 1×1 k-points and a cutoff of 540 eV", "whole_molecule": {"held_by": "bonding of its Hf to the face's O, bonding of its Hf to an inhibitor's N and hydrogen bonding of its Cl to the face's H", "shortest_distances_Å": {"its Cl to the face's H": 2.38, "its Hf to an inhibitor's N": 2.51, "its Hf to the face's O": 2.29}, "height_of_its_Hf_above_the_undisturbed_layer's_highest_heavy_atom_Å": -0.4, "bader_charge_of_the_bound_molecule_e": -0.09, "binding_energy_eV": {"r²SCAN+rVV10": -1.1, "rev-vdW-DF2": -0.74, "optB88-vdW": -1.0, "HSE06-D3(BJ)": -1.06, "ωB97M-V": -1.35, "spread": "0.61 eV (55%)"}, "vibrations": "estimated", "desorption": {"log10_prefactor_per_second_at_250_C": 17.4, "log10_rate_constant_per_second": {"r²SCAN+rVV10": [4.7, 7.1, 8.8], "rev-vdW-DF2": [8.9, 10.5, 11.6], "optB88-vdW": [5.8, 8.1, 9.6], "HSE06-D3(BJ)": [5.1, 7.4, 9.0], "ωB97M-V": [1.6, 4.7, 6.7], "spread": [7.3, 5.8, 4.9]}}}}}, "precursor_on_a_layer_with_one_molecule_missing": {"W(110)": {"note": "These take the layer as given, though r²SCAN+rVV10 doesn't show it to stay at 150 or 250 or 350 °C.", "cell": "1.48 nm², with 111 atoms in the slab and its layer, 2×2 k-points and a cutoff of 510 eV", "not_searched": ["No further reaction was searched, since in the learned potential the precursor reacts freely with the face itself."], "whole_molecule": {"held_by": "bonding of its Hf to the face's W and bonding of its Cl to the face's W", "shortest_distances_Å": {"its Cl to the face's W": 2.53, "its Hf to the face's W": 2.8}, "height_of_its_Hf_above_the_undisturbed_layer's_highest_heavy_atom_Å": -1.2, "bader_charge_of_the_bound_molecule_e": -0.76, "binding_energy_eV": {"r²SCAN+rVV10": -2.94, "rev-vdW-DF2": -2.58, "optB88-vdW": -2.58, "spread": "0.36 eV (12%)"}, "vibrations": "estimated", "desorption": {"log10_prefactor_per_second_at_250_C": 18.3, "log10_rate_constant_per_second": {"r²SCAN+rVV10": [-16.0, -9.5, -5.0], "rev-vdW-DF2": [-11.7, -5.9, -2.1], "optB88-vdW": [-11.7, -5.9, -2.0], "spread": [4.3, 3.6, 3.0]}}}, "fastest_reaction_by_r²SCAN+rVV10_at_250_C": {"equation": "HfCl₄ → its products* (Hf–Cl parted)", "doubts": ["Some of these results are doubtful; see the notes after them."], "sort": "the reaction of a pose as DFT relaxed it", "reaction_energy_eV": {"r²SCAN+rVV10": -3.12, "rev-vdW-DF2": -2.75, "optB88-vdW": -2.73, "spread": "0.39 eV (13%)"}, "vibrations": "estimated", "notes_on_the_results": {"doubts": ["No barrier was found on the path to its product, so its rate is an upper limit.", "That nothing hinders its way from the gas is the learned potential's finding alone."]}}, "other_reactions": [{"equation": "HfCl₄ → HfCl₃* + Cl*", "r²SCAN+rVV10": {"reaction_energy_eV": -2.85}, "notes_on_the_results": {"doubts": ["At 250 °C its product mostly falls back."]}}]}, "SiO₂": {"cell": "1.45 nm², with 135 atoms in the slab and its layer, 1×1 k-points and a cutoff of 540 eV", "whole_molecule": {"held_by": "bonding of its Hf to the face's O, bonding of its Hf to an inhibitor's N and hydrogen bonding of its Cl to the face's H", "shortest_distances_Å": {"its Cl to the face's H": 2.46, "its Hf to an inhibitor's N": 2.49, "its Hf to the face's O": 2.26}, "height_of_its_Hf_above_the_undisturbed_layer's_highest_heavy_atom_Å": -0.7, "bader_charge_of_the_bound_molecule_e": -0.1, "binding_energy_eV": {"r²SCAN+rVV10": -1.16, "rev-vdW-DF2": -0.82, "optB88-vdW": -1.07, "HSE06-D3(BJ)": -1.2, "ωB97M-V": -1.4, "spread": "0.58 eV (50%)"}, "vibrations": "estimated", "desorption": {"log10_prefactor_per_second_at_250_C": 18.0, "log10_rate_constant_per_second": {"r²SCAN+rVV10": [4.1, 6.8, 8.5], "rev-vdW-DF2": [8.1, 10.0, 11.3], "optB88-vdW": [5.1, 7.6, 9.2], "HSE06-D3(BJ)": [3.6, 6.4, 8.2], "ωB97M-V": [1.2, 4.4, 6.6], "spread": [6.9, 5.6, 4.7]}}}, "fastest_reaction_by_r²SCAN+rVV10_at_250_C": {"equation": "O–H* + HfCl₄ → O–HfCl₃* + HCl", "doubts": ["Some of these results are doubtful; see the notes after them."], "sort": "exchange of its Cl with the face's O–H", "lengths_at_its_top_Å": {"O–H, parting": 2.2, "H–Cl, forming": 1.32, "Hf–O, forming": 2.01}, "reaction_energy_with_the_by_product_in_the_gas_eV": {"r²SCAN+rVV10": -0.53, "rev-vdW-DF2": -0.35, "optB88-vdW": -0.58, "HSE06-D3(BJ)": -0.57, "ωB97M-V": -0.74, "spread": "0.39 eV (74%)"}, "vibrations": "from the clean face and estimated", "log10_prefactor_per_second_at_250_C": 13.1, "notes_on_the_results": {"doubts": ["Its saddle is so flat that the precursor's and the reacting atoms' vibrations show no unstable mode, so it may be only a shoulder.", "In the learned potential its products didn't keep the equation's bonds while they lay together on the surface, so only their energy apart is given.", "The search met a form of the layer that lies 0.30 eV below the one that it was given, and its energies count from that."]}}, "other_reactions": [{"equation": "O–[C₄H₁₂NSi]* + HfCl₄ → O–HfCl₃* + [C₄H₁₂NSi]Cl, where the inhibitor's group is in square brackets", "r²SCAN+rVV10": {"reaction_energy_with_the_by_product_in_the_gas_eV": 0.0}, "notes_on_the_results": {"doubts": ["The search met a form of the layer that lies 0.30 eV below the one that it was given, and its energies count from that."]}}], "notes_on_the_results": {"doubts": ["The search met a form of the layer that lies 0.30 eV below the one that it was given, and its energies count from that."]}}}, "comparison": {"about": "These are calculated steps on ideal slabs, and no forecast of whether or where a film grows, even where the methods agree. A rule that we built on such steps called 22 of 50 published cases of selective deposition rightly (44%), where always saying “no selectivity” gets 25. What follows comes from the same states as the rates above. The precursor's uptake is how often an empty site gains it for at least a second. Where the bound molecule stays that long, every collision is assumed to count, less any that a calculated saddle before that state turns back. Otherwise it's the collisions times the chance of its likeliest reaction that leaves its central atom there. It has a range where a product can fall back or carry that atom off, or where the whole molecule, if it ignored its neighbours, would fill most sites but leaves within a second, as the further step that uses that state up takes a second or no time. Where r²SCAN+rVV10 has a by-product leave within that second, its calculated exit is the further step, and gives no range. By our own criterion the inhibitor stays where a lone molecule takes the layer's form within 100 s at 100 Pa, and then can't return to the gas within a second. A form that loses an H to a metal, or an acidic one to a bare metallic nitride's N or a metal's adsorbed O (whose hop to the metal is assumed), stays instead unless it's over 0.2 eV uphill in free energy, with that H adsorbed or gone as H₂ at 0.1 Pa, and always where we lack the H's energy. The layer is then taken to be complete, unless heat removes one of its molecules, or takes one over the top of a scission on a metal (other than a β hydrogen's), within a second, which may only thin it, and the precursor then has no rate. Nor has it where a form that wouldn't last crosses such a top, or loses one of two fragments other than H, sooner than it returns to the gas. Otherwise, where no form stays the surface is taken to be clean, though a few molecules may still break there, and where only another form does, whose layer wasn't calculated, the precursor has no rate. A layer is full by our own cut-off on what a further molecule gains, and a missing molecule's site is as it was before the inhibitor came. Further bonds, cross-links and reactions of a molecule's leftover ligands are left out, and only a few sorts of loss were searched. A form that has given off a by-product is assumed not to return, though on a hydroxylated oxide it might, by taking a neighbouring OH's proton.", "the_inhibitor's_fate": {"W(110)": {"note": "These leave out a possible way of decomposing, which wasn't searched.", "r²SCAN+rVV10": ["thins or decomposes", "thins or decomposes", "thins or decomposes"], "rev-vdW-DF2": ["thins or decomposes", "thins or decomposes", "thins or decomposes"], "optB88-vdW": ["thins or decomposes", "thins or decomposes", "thins or decomposes"]}, "SiO₂": {"r²SCAN+rVV10": ["stays", "stays", "stays"], "rev-vdW-DF2": ["stays", "stays", "stays"], "optB88-vdW": ["stays", "stays", "stays"], "HSE06-D3(BJ)": ["stays", "stays", "stays"], "ωB97M-V": ["stays", "stays", "stays"]}}, "log10_of_the_precursor's_uptake_on_W(110)_over_that_on_SiO₂": {"without the inhibitor": {"r²SCAN+rVV10": [0.0, 0.0, 0.0], "rev-vdW-DF2": [0.1, 0.4, 1.0], "optB88-vdW": [0.0, 0.0, 0.1], "spread": [0.1, 0.4, 1.0]}}, "at_250_C": {"the inhibitor": "By r²SCAN+rVV10, on W(110) the inhibitor thins or decomposes, and on SiO₂ it stays. On W(110) heat breaks up a better-held molecule of the layer in very roughly 10^-6 s (C₄H₁₂NSi* → CH₃* + C₃H₉NSi*, +0.5 eV), though its fragments may rejoin. What that leaves can differ from the calculated gap. On W(110) H₂O removes a better-held molecule of the layer in about 10^1 s (C₄H₁₂NSi* + H₂O → C₄H₁₃NOSi + H*, +0.5 eV), which may only thin it, as it's crowded. What that leaves can differ from the calculated gap. On SiO₂ one more molecule would still lower the free energy, by up to 0.5 eV, so a real layer may be denser, and may block better. On SiO₂ each of its molecules keeps a reactive group on its Si, whose further reactions are left out.", "without the inhibitor": "By r²SCAN+rVV10, on W(110) the precursor binds by 3.1 eV and stays, and is assumed to be taken up at every collision, which is an upper limit, as any barrier on its way in is left out. On SiO₂ the precursor is taken up by reacting (O–H* + HfCl₄ → O–HfCl₃* + HCl), at about 10^4 s⁻¹. Its calculated uptake is within tenfold on the two by all 3 methods. It's over 1 s⁻¹ on both by all 3 methods."}}}